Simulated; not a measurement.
{"formula": "Ba2PtSe", "space_group": "R-3m", "property": "relaxed structure and formation energy", "method": {"name": "r²SCAN+rVV10", "program": "our DFT code"}, "notes": ["A learned potential took the relaxation's first steps, and DFT finished it. No distortion of lower symmetry was looked for, except any that an order of spins or orbitals brings, so the crystal may be unstable against one.", "The values with spin–orbit coupling rest on a further run, with no atom moved. All the others leave it out. In our tests on six compounds, our DFT code and VASP differed by 0.01 eV per atom on average in the coupling's effect on the formation energy.", "The hull is built from a list of measured and predicted phases of these elements, in the same method. Most of those were relaxed by a learned potential and then loosely by DFT, which in a few left the potential's cell as it was.", "In our tests the cohesive energies of 22 transition metals missed by 0.4 eV per atom on average, and a compound carries its elements' errors in proportion.", "The formation energy is relative to bcc Ba, fcc Pt and trigonal Se.", "Our list of phases has no other structure of this formula, so none was compared.", "The gap in r²SCAN+rVV10 is typically 20 to 30% too narrow, by our tests.", "With spin–orbit coupling a gap in r²SCAN+rVV10 is usually too narrow, so it needn't be nearer the real one than the gap without."], "values": {"formation_energy_eV_per_atom": -1.526, "energy_above_hull_meV_per_atom": 98, "cohesive_energy_eV_per_atom": 4.85, "band_gap_eV": 1.78, "gap_is_direct": false, "least_direct_gap_eV": 1.85, "density_g_per_cm3": 6.69, "volume_Å3_per_atom": 34.05, "magnetic_order": "none", "formation_energy_with_spin_orbit_eV_per_atom": -1.475, "band_gap_with_spin_orbit_eV": 1.58, "least_direct_gap_with_spin_orbit_eV": 1.64, "dimensions_of_bonding": 3, "is_polar": false, "nearest_neighbours_Å": {"Ba–Pt": 3.21, "Ba–Se": 3.27}, "neighbours": {"Ba": "3 Pt at 3.21 Å and 3 Se at 3.27 Å", "Pt": "6 Ba at 3.21 Å [octahedron]", "Se": "6 Ba at 3.27 Å [SeBa₆ octahedron]"}, "lowest_mixture_of_other_formulas": [{"formula": "BaPt", "space_group": "P6_3/mmc", "share_of_atoms": 0.5, "formation_energy_eV_per_atom": -0.852, "structure_is_from": "the Materials Project"}, {"formula": "BaSe", "space_group": "Fm-3m", "share_of_atoms": 0.5, "formation_energy_eV_per_atom": -2.395, "structure_is_from": "the Materials Project"}], "energy_above_that_mixture_meV_per_atom": 98}, "structure": {"cell": {"a": 4.576, "c": 22.528}, "sites": [["Ba", "6c", 0, 0, 0.2526], ["Pt", "3a", 0, 0, 0], ["Se", "3b", 0, 0, 0.5]], "relaxed_in": "r²SCAN+rVV10", "before_relaxation": {"source": "a calculated one from the Alexandria database", "space_group": "R-3m", "cell": {"a": 4.647, "c": 22.876}, "sites": [["Ba", "6c", 0, 0, 0.2522], ["Pt", "3a", 0, 0, 0], ["Se", "3b", 0, 0, 0.5]]}}, "notes_on_the_results": {"notes": ["Through its 3 Se, Ba shares edges with 3 Ba, and corners with 9 Ba (Ba–Se–Ba 89 to 180°). That count leaves out Pt.", "No moments survive from a start with parallel spins.", "The band gap is indirect, from the zone-boundary point k = (0, 0, 1.5) to the zone-boundary point k = (0.5, 0, 0.5). The least direct gap lies at the zone-boundary point k = (0, 0, 1.5). Here k is in the reciprocal axes of the conventional cell."], "on_the_method": {"known_error": "On compounds with a large volume per atom in our tests, it missed measured formation enthalpies by 0.06 eV per atom and volumes by 1.7% on average. Its competing phases and elements may have used any of our builds. Put on one zero, their energies agreed within 0.13 meV per atom in nine of ten, but about one magnetic run in fifty ended in another state."}}, "run_times": {"relaxation_and_ground_state": ["The learned potential PET-MAD, first guess at the structure, which DFT may not use (4 atoms): 15 s on 4 vCPUs (AMD EPYC).", "Our DFT code, r²SCAN+rVV10 single point, 3 runs (4 atoms): from 5 s (49 k-points) to 9 s (64 k-points, spin-polarised) on 4 vCPUs (AMD EPYC), summing to 22 s.", "Our DFT code, r²SCAN+rVV10 relaxation (4 atoms, 64 k-points, 5 steps): 10 s on 4 vCPUs (AMD EPYC).", "Our DFT code, r²SCAN+rVV10 single point with band energies, 2 runs (4 atoms, 64 k-points): 7 s (bands at 8 k-points) and 9 s (bands at 50 k-points) on 4 vCPUs (AMD EPYC).", "Our DFT code, r²SCAN+rVV10+SOC single point with band energies (4 atoms, 49 k-points, bands at 8 k-points): 8 s on 4 vCPUs (AMD EPYC).", "Our DFT code, r²SCAN+rVV10+SOC single point with band energies (4 atoms, 49 k-points, with a search for the band edges over many further k-points): 7 s on 16 vCPUs (AMD EPYC).", "Together these used 6.6 vCPU-minutes."]}}